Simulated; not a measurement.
{"formula": "SrCa2MgAu4", "space_group": "R-3m", "property": "orbital make-up of the electronic states", "method": {"name": "r²SCAN, with Löwdin's projections of the states", "program": "our DFT code", "known_error": "In our tests on 61 crystals, our DFT code and VASP agreed within 0.05 eV on a centre and 1 point on a share nine times in ten, but another choice of orbitals often changes a share by 10 to 60% of itself, and typically moves a centre by 0.1 eV, or by 0.3 for an early metal's d and 0.7 for a metal's p."}, "notes": ["Our DFT code projects the states on free atoms' orbitals, made orthogonal by Löwdin's method, and our own script averages over energy, so counts and shares are approximate.", "A shell's centre is the mean energy of the middle 80% of its filled states, over all its element's atoms, and its marks are the means around their 10% and 90% points. Its count includes its share of the bonds, so a formally empty shell has one too.", "Energies are from the Fermi level, and states are counted down to −12 eV. A shell may have gaps between its marks, so its centre is a mean and needn't be a level. Weight in a distant band can pull a mark far out, and the centre too.", "Densities of states are of both spins, and are converged to about 5%, except beside narrow peaks and in dips. Those at the Fermi level are averaged over about 0.1 eV, so beside a steep edge they take in its tail.", "The empty d shells of Sr and Ca are projected on for the shares, and not for the counts.", "The d shells of Sr and Ca are wide enough to take in part of the neighbours' states, so their weight at the Fermi level can be too high.", "These states are calculated without spin–orbit coupling, which would split Au 5d."], "caution": "Some of these results are doubtful; see the notes after them.", "structure": {"cell": {"a": 5.043, "c": 25.701}, "sites": [["Sr", "3a", 0, 0, 0], ["Ca", "6c", 0, 0, 0.2413], ["Mg", "3b", 0, 0, 0.5], ["Au", "6c", 0, 0, 0.1264], ["Au", "6c", 0, 0, 0.3927]], "relaxed_in": "r²SCAN", "starting_structure": "a calculated one from the Alexandria database"}, "values": {"filled_shells": {"Au 5d": {"electrons_per_atom": 9.8, "centre_eV": -4.72, "lower_mark_eV": -5.3, "upper_mark_eV": -4.0}}, "states_at_the_fermi_level_per_eV_per_atom": 0.59, "mean_states_per_eV_per_atom_in_ranges_from_the_fermi_level": {"−1.5 to 0 eV": 0.29, "−0.3 to 0 eV": 0.49, "0 to 0.3 eV": 0.58, "0 to 1.5 eV": 0.5}, "shares_at_the_fermi_level_percent": {"Ca 3d": 28, "Sr 4d": 19, "Au 5d": 4, "the rest": 50}, "states_at_the_fermi_level_per_eV_per_atom_of_its_element": {"Sr 4d": 0.9, "Ca 3d": 0.65, "Au 5d": 0.043}}, "ground_state": {"method": "r²SCAN", "program": "our DFT code", "energy_above_hull_meV_per_atom": 69, "magnetic_order": "none"}, "notes_on_the_results": {"notes": ["Within 1.5 eV of the Fermi level the density of states, per eV and atom and averaged over about 0.1 eV, is highest (0.59) at the Fermi level. Within 1.5 eV of the Fermi level it is lowest (0.19) at −1.20 eV.", "The rest of the states lies in shells that aren't named, such as most elements' outer s, or in no orbital, as between the atoms. At the Fermi level it is so large that the named shells are a poor description. Most metals' empty p shells aren't projected on, so their neighbours' counts and shares take in part of that weight."]}, "run_times": {"this_property": ["Our DFT code, r²SCAN single point with density of states, 2 runs (8 atoms, 8×8×8 k-mesh, 15×15×15 k-mesh for the density of states): 28 to 29 s each on 16 vCPUs (AMD EPYC).", "Of these, the runs added for the analysis of the shells (methods run: r²SCAN) used 7.5 vCPU-minutes.", "Of these, the runs added for the analysis of the Fermi level (methods run: r²SCAN) used 7.7 vCPU-minutes.", "A calculation may also rest on runs that weren't added for it."]}}